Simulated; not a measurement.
{"formula": "UBr2F2", "space_group": "C2/m", "property": "orbital make-up of the electronic states", "method": {"name": "r²SCAN+rVV10, with Löwdin's projections of the states", "program": "our DFT code", "known_error": "In our tests on 61 crystals, our DFT code and VASP agreed within 0.05 eV on a centre and 1 point on a share nine times in ten, but another choice of orbitals often changes a share by 10 to 60% of itself, and typically moves a centre by 0.1 eV, or by 0.3 for an early metal's d and 0.7 for a metal's p."}, "notes": ["Our DFT code projects the states on free atoms' orbitals, made orthogonal by Löwdin's method, and our own script averages over energy, so counts and shares are approximate.", "A shell's centre is the mean energy of the middle 80% of its filled states, over all its element's atoms, and its marks are the means around their 10% and 90% points. Its count includes its share of the bonds, so a formally empty shell has one too.", "What a shell has below the lowest energy that is counted, as in the 2s bands of N, O and F, is left out, so its count can be short.", "Energies are from the valence-band top, and states are counted down to −12 eV. A shell may have gaps between its marks, so its centre is a mean and needn't be a level. Weight in a distant band can pull a mark far out, and the centre too.", "In reality the 5f states of U are much changed by spin–orbit coupling and by correlation, which are left out, so their figures are only a rough guide.", "The shares of the highest filled and the lowest empty state are means over any states that are degenerate with them. Those within 0.3 eV can differ, since a flatter band nearby can outweigh that state.", "The rest of the states lies in shells that aren't named, such as most elements' outer s, or in no orbital, as between the atoms. Most metals' empty p shells aren't projected on, so their neighbours' counts and shares take in part of that weight.", "The d shell of U is wide enough to take in part of the neighbours' states, so its weight in the filled states can be too high.", "These states are calculated without spin–orbit coupling, which would split Br 4p.", "The remaining notes are on the crystal's structure and ground state.", "A partly filled 5f shell has several states in r²SCAN, and a calculation can end in one that is up to 0.1 eV per atom above the lowest, with another gap and another ranking of the magnetic orders.", "The ground state's moments on uranium are the spins alone, without the orbital moments that spin–orbit coupling brings. The real moments on uranium, and their order, may be quite different, or they may vanish.", "r²SCAN puts the filled 5f levels of uranium too high and the empty ones too low, so the real gap may be much wider than r²SCAN's, as it was by 1.5 to 2 eV in our tests of three dioxides.", "With spin–orbit coupling a gap in r²SCAN+rVV10 is usually too narrow, so it needn't be nearer the real one than the gap without.", "r²SCAN+rVV10 can choose the wrong magnetic order, or give one to a crystal that really has none."], "caution": "The crystal's structure or ground state is in some doubt; see the notes after the results.", "structure": {"cell": {"a": 10.444, "b": 7.148, "c": 7.014, "beta": 90.38}, "sites": [["U", "4i", 0.2053, 0, 0.427], ["Br", "4i", 0.0499, 0, 0.7552], ["Br", "4i", 0.3363, 0, 0.1023], ["F", "8j", 0.1608, 0.3076, 0.3986]], "relaxed_in": "r²SCAN+rVV10", "starting_structure": "a calculated one, made by putting other elements into a structure from the Materials Project or the Crystallography Open Database and relaxing it with the learned potential PET-OMat"}, "values": {"filled_shells": {"U 6d": {"electrons_per_atom": 1.4, "centre_eV": -4.46, "lower_mark_eV": -6.8, "upper_mark_eV": -1.8}, "U 5f": {"electrons_per_atom": 2.7, "centre_eV": -0.84, "lower_mark_eV": -4.7, "upper_mark_eV": -0.1}, "Br 4p": {"electrons_per_atom": 5.2, "centre_eV": -2.35, "lower_mark_eV": -3.6, "upper_mark_eV": -1.5}, "F 2p": {"electrons_per_atom": 5.4, "centre_eV": -5.62, "lower_mark_eV": -6.7, "upper_mark_eV": -4.7}}, "shares_within_0.3_eV_of_the_valence_band_top_percent": {"U 5f": 93, "Br 4p": 3, "F 2p": 2, "the rest": 1}, "shares_within_0.3_eV_of_the_conduction_band_bottom_percent": {"U 5f": 87, "Br 4p": 8, "F 2p": 2, "U 6d": 1, "the rest": 1}, "shares_of_the_highest_filled_state_percent": {"U 5f": 90, "Br 4p": 5, "F 2p": 4, "U 6d": 1, "the rest": 1}, "shares_of_the_lowest_empty_state_percent": {"U 5f": 87, "Br 4p": 10, "F 2p": 1, "the rest": 2}, "other_spins_edge_below_the_valence_band_top_eV": 1.22, "other_spins_edge_above_the_conduction_band_bottom_eV": 0.88, "top_and_bottom_have_opposite_spins": false}, "ground_state": {"method": "r²SCAN+rVV10", "program": "our DFT code", "energy_above_hull_meV_per_atom": 55, "magnetic_order": "ferromagnetic", "kind_of_order_is_decided_in_this_method": false}, "notes_on_the_results": {"notes": ["The remaining notes are on the crystal's structure and ground state.", "The crystal's relaxation moved far from the starting structure.", "The magnetic order is undecided, since the lowest states are too close to rank with confidence."]}, "run_times": {"this_property": ["Our DFT code, r²SCAN+rVV10 single point with density of states (10 atoms, 100 k-points, 800-point k-mesh for the density of states, spin-polarised): 59 s on 16 vCPUs (Intel Xeon)."]}}